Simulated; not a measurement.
{"film": "amorphous In–Ga–Zn oxide (In:Ga:Zn = 1:3:6)", "defect": "one Cl in place of an O", "series": "Cl atoms in place of O in amorphous In–Ga–Zn oxide (In:Ga:Zn = 1:3:6), from site to site", "method": "Plane-wave PAW DFT in our DFT code, at the one k-point (¼, ¼, ¼) and at the film's own fixed lattice. r²SCAN found the structures, with the middle of a smooth cutoff at 330 eV in the searches and then at 540 eV. HSE06, DD-PBE0 and HISS are single points at those structures, at 510 eV. DD-PBE0 has 1/ε∞ = 0.288 of exact exchange, by the film's calculated ε∞, and HISS is a double range-separated hybrid. An even number of electrons was relaxed without spin, and then tested for a lower magnetic state in r²SCAN, but not in the hybrids. \"HSE06, relaxed\" is no single point, but has each structure converged again in HSE06. At each charge DFT relaxed starting structures about the site. Where a first round of those gave a form of the wanted sort, with an even number of electrons, a learned potential proposed more. The lowest form of that sort was taken, which needn't be the lowest in the cell. Where hops were searched, it then settled, step by step, into any lower minimum that it reaches with its charge kept, either over less than 0.2 eV or, if that minimum is no hop away, by a way no higher than its lowest hop. The film wasn't annealed about it. At +1 it's the ion Cl⁻ at the chosen O's site, or within 2.5 Å of it. At −1, r²SCAN searched for a form that traps two further electrons on metals, of which one lies within 4.2 Å of that site or of the ion. Where there is none, or the level (+1/−1) lies over the conduction edge, it's a shallow donor as far as this search shows, and any such trap is at most metastable. Its starts had the ion at or beside its site, so that form and level are for an ion that has had no time to diffuse away. Parting into a neutral vacancy and a distant ion is often lower, and is estimated apart, where both were calculated. That adds the vacancy's formation energy to that of the added ion that is its cell's lowest in r²SCAN, with no interaction or barrier. Charge 0 wasn't searched, since all three traps of one electron that we tested gave it to the band in a larger cell. A formation energy has the Fermi level at the same method's conduction edge, counts Cl from ½Cl₂ and O from ½O₂ at rest, and has Kumagai and Oba's correction for a charge's images. A level (q/q′) is the Fermi level at which those charges' lowest forms tie. Unless they say otherwise, levels are counted from the same method's conduction edge in the perfect cell, with its atoms at rest, so a positive one is in the band. The valence edge is that cell's highest filled level, and a level under it means that the holes would rather be in the band. Two charges' forms may lie at different places, and what is calculated from both then includes the energy of that move. The edges are from a 2×2×2 mesh through Γ. Electrons that spread over more than a quarter of the atoms are the band's, and give no value. Atoms' charges and spins, lengths and harmonic wavenumbers are r²SCAN's, the last with all but the defect's own atoms held. A free energy adds the ideal gases, those atoms' modes and an O₂'s spin states, less the chosen O's three modes for each O of the film that those atoms include or replace, and no other change in the film's vibrations or edges. To see whether the glass itself had relaxed, each of r²SCAN's forms was undone and relaxed, which can miss a gain. A form one hop away wasn't, and may include one. It's the end of a hop that was recorded, and others may end lower. In, Ga and Zn count as bonded to O, F or N within 2.65, 2.35 and 2.5 Å, and to Cl within 0.35 more. Two anions are bonded within 2.1 Å, or 2.3 with Cl. A metal's count of O leaves out an added O₂. Its bond to O is broken or made if it passes that length by 0.15 Å on both sides. Coordinates are in Å from the middle of the defect's anions, or from the O that has most of a lone hole, as are a form's distances to the chosen site and to other forms. The film's change leaves out any atom that is added or taken out, with its bonds.", "film's_making": "The film is modelled by 8 cubic, periodic and stoichiometric cells of 154 atoms, with no surface and no hydrogen of their own. A learned potential cooled each from a melt, at 10 K/ps from 1,900 to 700 K, at no pressure. r²SCAN relaxed the cells to zero pressure, though a cube keeps a shear stress of about 1 GPa, and aged them: it put a vacancy (neutral, and +2) or a proton at each O, or a hydride beside each metal atom, relaxed, undid that and relaxed again, and kept any form that was over 0.04 eV lower with no O–O or metal–metal bond. A wider search can still find lower ones. A sputtered or ALD film isn't made so, and its structure may differ.", "known_errors": "At 30 sites of ten such defects in three compositions, r²SCAN's search was repeated with up to twice the starts and other random shakes. Of their 55 forms, 51 kept their energy within 0.05 eV. The other four differed by 0.3 to 0.5 eV (20 to 35% of r²SCAN's mean gap), two each way, so a search can miss a lower form. The two that fell were among the five traps beside F or Cl, so the level (+1/−1) may well be too high, there by 0.15 eV. In cells four times as large, relaxed again in r²SCAN at the lower cutoff and with no new search, 55 formation energies moved by 0.13 eV, and 39 levels by 0.12 (root mean squares; both about 9% of that gap). Those of charged added O, of two holes and of two trapped electrons moved by up to 0.5. At the same structures, 16 r²SCAN levels differed in VASP by 0.04 eV, and 47 formation energies by 0.08 (root mean squares; 3 and 6% of that gap). At 15 sites this defect's formation energy at +1 was higher there, by 0.13 eV (9%) on average, for a reason that we haven't traced. From each method's conduction edge, 27 two-electron levels of added O, and of N, F or Cl in an O's place, lay on average 0.60 eV higher in r²SCAN than in the RPA with G₀W₀'s edge, and 0.42 higher in HSE06 (20 and 14% of G₀W₀'s gap). DD-PBE0's and HISS's differed from the RPA's by 2 and 4% of it (root mean squares).", "lab_check": "No energy or level of this defect in an amorphous film was compared with a measurement, so those and their trends with composition are unchecked. In crystals, the enthalpies of making ZnCl₂, GaCl₃ and InCl₃ from their metals' oxides and Cl₂, with O₂ given off, were compared with measured ones, at 298 K and with r²SCAN's harmonic modes. HSE06's were 0.06 eV off for each Cl (a root mean square; 25% of these small enthalpies), within our bar of 0.2 eV, r²SCAN's 28%, DD-PBE0's 24% and HISS's 9%. HSE06's changes between metals were off by 12% of the measured changes, within our bar of 50%. None has dispersion, which would lower these open crystals, so errors may cancel there. HSE06's gap of amorphous InGaZnO₄ is 21% under measured ones, and DD-PBE0's and HISS's are 8 to 9% over.", "cell": {"atoms": "In7 Ga21 Zn42 O84", "side_Å": 12.43, "film's_density_g/cm³": 5.44}, "site": "cell 6, site 96 (In3Zn), an O that was chosen at random, apart from its cell's others", "that_O_in_the_perfect_film": {"its_metals_(and_how_many_O_each_has)": "In at 2.12 Å (5 O), Zn at 2.15 Å (5 O), In at 2.29 Å (6 O), In at 2.41 Å (6 O)", "Bader_charge_e": -1.3, "electron's_potential_energy_over_the_mean_at_O_eV": 0.44, "atoms_within_3.5_Å_of_it_xyz": "O 0.00 0.00 0.00; In 0.94 -1.11 1.55; Zn -2.12 0.28 0.27; In -0.28 0.50 -2.22; In 2.03 1.19 -0.52; O 0.39 2.51 -1.16; O -1.57 1.81 1.52; O -0.74 -2.40 1.42; O 1.82 0.10 -2.28; O 2.81 -0.25 0.88; In -0.91 -2.81 -0.63; O -0.92 -1.63 -2.45; O -2.37 0.77 -1.91; O -2.70 -1.63 -0.35; Zn -0.71 3.12 0.36"}, "cell's_gap_eV": {"r²SCAN": 1.45, "HSE06": 2.62, "DD-PBE0": 3.69, "HISS": 3.51, "HSE06, relaxed": 2.67}, "calculated_static_permittivity_in_the_correction": 11.7, "charges": [{"charge": "+1", "starting_structures": "26", "it_is": "a chloride ion", "its_anions": [{"atom": "Cl", "its_metals_(and_how_many_O_each_has)": "Zn at 2.59 Å (4 O), In at 2.60 Å (5 O), In at 2.62 Å (4 O)", "Bader_charge_e": -0.68}], "from_the_chosen_site_Å": 0.27, "film's_change": {"furthest_move": "O by 1.71 Å", "move_over_0.5_Å": "11 O, 1 In, 3 Zn and 2 Ga", "bonds_broken": "2 In–O, 2 Ga–O and 6 Zn–O", "bonds_made": "3 In–O, 3 Ga–O and 5 Zn–O"}, "atoms_within_3.5_Å_xyz": "Cl 0.00 0.00 0.00; Zn -2.57 0.22 0.29; In 2.36 0.92 -0.58; In 1.17 -1.40 1.88; O -1.84 1.64 1.63; O -0.67 -2.43 1.61; O 1.37 1.22 -2.45; In -0.74 1.48 -2.60; O 2.86 -0.55 1.01; O -2.49 0.57 -1.80; Zn -0.98 3.05 0.58; O -2.78 -1.73 -0.28; In -1.02 -3.18 -0.31; O -0.73 3.02 -1.30; O -0.99 -2.28 -2.30; Ga -2.49 -1.31 -2.08", "its_own_atoms'_wavenumbers_cm⁻¹": [234, 216, 114], "formation_energy_eV": {"r²SCAN": 0.47, "HSE06": 0.75, "DD-PBE0": 1.12, "HISS": 0.91, "HSE06, relaxed": 0.77}, "of_which_the_images'_correction_in_r²SCAN_eV": 0.07, "to_add_for_a_free_energy_eV": {"against": "1 bar of Cl₂ and 0.2 bar of O₂"}}, {"charge": "−1", "starting_structures": "47, of which 24 shared their charge with a band, or had no bond to hold it", "it_is": "a chloride ion, with two electrons trapped near it", "its_anions": [{"atom": "Cl", "its_metals_(and_how_many_O_each_has)": "In at 2.69 Å (3 O), In at 2.69 Å (5 O), Zn at 2.79 Å (4 O), In at 2.92 Å (5 O), In at 2.98 Å (5 O)", "Bader_charge_e": -0.71}], "trapped_electrons": {"of_the_highest_filled_level": "In with 3 O has 22% (and gains 0.73 e), In with 5 O has 12% (and gains 0.39 e)", "closest_of_those_metals": "In–In at 2.81 Å, against 3.33 in the perfect film"}, "from_the_chosen_site_Å": 0.72, "film's_change": {"furthest_move": "O by 1.88 Å", "move_over_0.5_Å": "24 O, 1 In, 10 Zn and 3 Ga", "bonds_broken": "3 In–O, 2 Ga–O and 12 Zn–O", "bonds_made": "3 In–O, 6 Ga–O and 12 Zn–O"}, "atoms_within_3.5_Å_xyz": "Cl 0.00 0.00 0.00; In 0.92 -0.72 2.43; In 2.27 1.44 -0.08; Zn -2.61 0.66 0.76; In -0.78 1.79 -2.17; In -1.22 -2.71 0.21; O 1.29 1.93 -1.91; O -2.57 0.97 -1.34; O -0.91 -2.03 2.14; O 2.80 -0.05 1.42; O -2.93 -1.26 0.21; O -1.44 -2.11 -1.99; Ga -2.73 -0.89 -1.61; O 0.79 -3.27 -0.16; O -1.80 1.99 2.04", "its_own_atoms'_wavenumbers_cm⁻¹": [214, 204, 106], "trapped_electrons'_Kohn–Sham_level_from_the_conduction_edge_eV": {"r²SCAN": -0.84, "HSE06": -1.58, "DD-PBE0": -2.55, "HISS": -2.19, "HSE06, relaxed": -1.64}, "formation_energy_eV": {"r²SCAN": 0.64, "HSE06": 0.43, "DD-PBE0": -0.06, "HISS": 0.08, "HSE06, relaxed": 0.4}, "of_which_the_images'_correction_in_r²SCAN_eV": 0.1, "to_add_for_a_free_energy_eV": {"against": "1 bar of Cl₂ and 0.2 bar of O₂"}}], "between_the_charges'_forms_in_r²SCAN_Å": {"+1 and −1": 0.7}, "levels_from_the_conduction_edge_eV": {"(+1/−1)": {"r²SCAN": 0.09, "HSE06": -0.16, "DD-PBE0": -0.59, "HISS": -0.41, "HSE06, relaxed": -0.19}}, "stablest_of_these_charges_at_the_conduction_edge,_before_any_hop": {"r²SCAN": "+1", "HSE06": "−1", "DD-PBE0": "−1", "HISS": "−1", "HSE06, relaxed": "−1"}, "those_methods_agree_on_it": false, "formation_energy_of_this_site's_bare_vacancy,_before_any_settling_elsewhere,_by_charge_eV": {"+2": {"r²SCAN": 2.96, "HSE06": 3.18, "DD-PBE0": 4.08, "HISS": 3.93, "HSE06, relaxed": 3.22}, "0": {"r²SCAN": 3.38, "HSE06": 3.14, "DD-PBE0": 3.24, "HISS": 3.62, "HSE06, relaxed": 3.14}}, "energy_of_filling_it_from_½Cl₂,_with_electrons_at_the_conduction_edge_eV": {"from charge 0 to +1": {"r²SCAN": -2.91, "HSE06": -2.4, "DD-PBE0": -2.12, "HISS": -2.72, "HSE06, relaxed": -2.36}, "from charge +2 to +1": {"r²SCAN": -2.49, "HSE06": -2.43, "DD-PBE0": -2.96, "HISS": -3.02, "HSE06, relaxed": -2.45}}, "if_it_parts_into_that_vacancy_and_a_distant_ion": {"added_ions_compared_in_this_cell": 1, "formation_energy_of_the_lowest_at_−1_eV": {"r²SCAN": -1.08, "HSE06": -0.96, "DD-PBE0": -1.46, "HISS": -1.46, "HSE06, relaxed": -0.99}, "its_sum_with_the_neutral_vacancy's_eV": {"r²SCAN": 2.31, "HSE06": 2.18, "DD-PBE0": 1.77, "HISS": 2.17, "HSE06, relaxed": 2.14}, "that_sum_over_the_searched_form_at_−1_eV": {"r²SCAN": 1.67, "HSE06": 1.75, "DD-PBE0": 1.84, "HISS": 2.08, "HSE06, relaxed": 1.75}, "level_(+1/−1)_with_that_sum,_from_the_conduction_edge_eV": {"r²SCAN": 0.92, "HSE06": 0.72, "DD-PBE0": 0.33, "HISS": 0.63, "HSE06, relaxed": 0.69}, "note": "The bare vacancy is shallow in r²SCAN, so the band may take its electrons."}, "notes": ["At charge +1, the film doesn't go back once the defect is undone, but in r²SCAN stays 0.12 eV over where it began.", "In r²SCAN it's a shallow donor here, unless the ion can leave its site behind, and this form at −1 is at most metastable."], "note_on_the_runs": "A run of rough relaxations has up to four, with the time of all and the steps of the longest.", "run_times": ["rough r²SCAN relaxations of a search, in our DFT code, 36 runs (154 atoms): 108 to 1,830 s each on 4 vCPUs (AMD EPYC, Intel Xeon).", "relaxations with a learned potential, and not DFT (154 atoms): 6 s on one shared H100.", "r²SCAN relaxation and single point, in our DFT code, 5 runs (154 atoms): 157 to 441 s each on 8 vCPUs (AMD EPYC, Intel Xeon).", "single points in HSE06, DD-PBE0, HISS, with the search for lower states, in our DFT code, 2 runs (154 atoms): 41 to 50 s each on one H100.", "HSE06 relaxation and single point, in our DFT code, 2 runs (154 atoms): 33 to 35 s each on one H100.", "r²SCAN force constants by finite differences, in our DFT code, 3 runs (154 atoms): 184 to 213 s each on 8 vCPUs (AMD EPYC).", "the molecule Cl₂ in each method, with its modes, in our DFT code (2 atoms): 319 s on 8 vCPUs (Intel Xeon).", "the molecule O₂ in each method, in our DFT code (2 atoms): 270 s on 8 vCPUs (AMD EPYC).", "rough r²SCAN relaxations of a search, in our DFT code (154 atoms): 48 s on 8 vCPUs (AMD EPYC).", "single points in HSE06, DD-PBE0, HISS, with the search for lower states, in our DFT code (154 atoms): 46 s on one H200.", "HSE06 relaxation and single point, in our DFT code (154 atoms): 23 s on one H200.", "single points in r²SCAN, HSE06, DD-PBE0, HISS, with the search for lower states, in our DFT code (154 atoms): 112 s on one H200.", "single points in HSE06, with the search for lower states, in our DFT code (154 atoms): 38 s on one H200."]}